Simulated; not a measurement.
{"material": "amorphous Zr₄₅La₂₃Ta₁₈Hf₁₄ oxide", "family": "amorphous high-κ oxides", "design": {"base": "Zr", "second": "La", "second_percent": 23, "third": "Hf", "third_percent": 14, "fourth": "Ta", "fourth_percent": 18, "nitrogen": 0}, "nominal_atomic_percent": {"Hf": 4.71, "La": 7.73, "O": 66.39, "Ta": 6.05, "Zr": 15.13}, "method": "One cell of this glass, which learned potentials quenched from the melt and DFT then relaxed. One cell's values scatter about the glass's. Springs kept the hot anions from pairing. So fast a quench leaves more disorder than a real glass has, and the composition may really crystallise or unmix. VASP then calculated the cells in r²SCAN+rVV10 at one k-point, without spin. A cell counts as relaxed if no force is over 0.15 eV/Å. A learned potential proposes how the ions follow a strain or a field, and directions in which it slides are pinned. That can leave one cell's modulus a fifth too high. The moduli are Voigt's averages, an upper bound. Neighbours are counted within 1.32 times the cation's usual distance to its three nearest anions, and their means are over the cations. The mean bond length averages each kind of bond's median. The formation energy is from the elements' crystals and molecules, whose runs had their own cutoff and k-meshes, with no correction. The electrons' responses are plain r²SCAN's. The spectrum is of independent electrons on a finer mesh, with the empty bands raised by HSE06's shift. Tauc's line is fitted where α is 30,000 to 200,000 per cm, and no gap is given where it ends well below the cells' lowest transitions. The index is at 633 nm, from ε∞ in a finite field, with that spectrum's dispersion.", "check_against_measurements": {"summary": "Against measurements on dense films and bulk glasses of oxides and oxynitrides, this method's mean error, and its root-mean-square error in a change, were: density 1% low and 5% (45 cases); Young's modulus 18% low and 21% (29 cases); index 1% high and 3% (34 cases); dielectric constant κ 3% low and 37% (76 cases); Tauc gap 13% low and 23% (31 cases, and 1 with no value). Over amorphous materials of all sorts, they were 1% high and 2% for 50 bond lengths, and 1% high and 13% for 53 coordination numbers. No formation energy or thermal conductivity was compared.", "properties": {"density": {"bar": "met", "least_change_taken_as_resolved": "12%"}, "Young's modulus": {"bar": "missed, with an error in a change of 21% (23% among films), against a bar of 11% and 64% for predicting no change", "least_change_taken_as_resolved": "26%"}, "refractive index": {"bar": "missed, with an error in a change of 4.1% among films, against a bar of 3.5% and 19% for predicting no change", "least_change_taken_as_resolved": "7%"}, "dielectric constant κ": {"bar": "missed, with an error in a change of 37% (45% among films), against a bar of 15% and 90% for predicting no change", "least_change_taken_as_resolved": "57%"}, "Tauc gap": {"bar": "missed, with an error in a change of 23%, against a bar of 9% and 39% for predicting no change", "least_change_taken_as_resolved": "26%"}, "mean bond length": {"bar": "missed, with an error in a change of 2.7% among films, against a bar of 2% and 22% for predicting no change", "least_change_taken_as_resolved": "4%"}, "mean coordination number": {"bar": "missed, with an error in a change of 13% (15% among films), against a bar of 10% and 69% for predicting no change", "least_change_taken_as_resolved": "17%"}}}, "known_limit": "In the comparison with measurements, five of nine films with much La or Zr had a calculated κ of 1.6 to 1.8 times the measured one, though two of LaLuO₃ had a third too little. So a rise in κ that comes from adding either may not be real.", "atoms_in_the_cell": {"Hf": 5, "La": 8, "O": 67, "Ta": 6, "Zr": 15}, "density_g_per_cm3": 6.736, "youngs_modulus_gpa": 117.298, "mean_coordination": 6.412, "mean_bond_length_angstrom": 2.192, "formation_energy_ev_per_atom": -3.608, "static_dielectric_constant": 21.353, "refractive_index": 2.125, "tauc_gap_ev": 5.074, "bulk_modulus_gpa": 113.748, "shear_modulus_gpa": 44.159, "electronic_dielectric_constant": 4.364, "hse06_gap_between_levels_at_gamma_ev": 5.034, "failures": [], "structure_from_the_learned_potential": {"cubic_cell_side_angstrom": 11.107, "positions_angstrom": {"Hf": [[0.512, 1.171, 2.279], [0.529, 1.461, 8.006], [8.786, 3.03, 7.366], [1.149, 4.891, 1.464], [1.646, 10.625, 10.581]], "La": [[3.434, 4.163, 9.517], [1.04, 7.389, 9.545], [8.705, 5.066, 1.361], [4.247, 6.476, 6.489], [4.693, 10.417, 1.919], [9.487, 10.092, 6.706], [9.221, 0.526, 10.611], [6.033, 0.35, 5.364]], "O": [[3.972, 7.839, 1.094], [9.558, 7.149, 5.802], [4.544, 1.886, 1.845], [6.353, 9.432, 4.162], [9.741, 2.57, 9.322], [8.224, 4.914, 7.352], [4.79, 2.583, 10.354], [3.532, 10.558, 5.916], [9.314, 9.76, 1.081], [3.454, 6.55, 8.938], [3.061, 9.273, 3.302], [2.06, 0.103, 8.628], [10.521, 5.632, 9.072], [1.837, 1.934, 6.475], [1.505, 5.112, 10.552], [8.765, 8.506, 3.295], [11.007, 3.553, 7.549], [10.521, 11.03, 8.683], [7.966, 9.773, 9.804], [6.621, 0.712, 2.971], [0.019, 2.19, 4.053], [3.019, 8.977, 9.837], [7.194, 10.826, 7.333], [0.559, 9.729, 5.643], [4.912, 6.874, 3.312], [10.57, 3.935, 0.403], [0.107, 7.486, 3.887], [6.631, 4.203, 0.873], [0.487, 10.316, 2.865], [9.456, 1.058, 2.354], [10.72, 7.947, 7.808], [2.344, 1.031, 3.397], [5.425, 4.044, 3.214], [2.925, 4.432, 7.262], [7.891, 3.207, 3.109], [9.647, 7.177, 0.965], [3.144, 5.091, 2.186], [0.327, 0.821, 0.295], [10.022, 1.506, 6.508], [5.154, 10.801, 9.027], [9.653, 4.002, 5.175], [8.219, 5.746, 3.722], [7.815, 8.308, 7.442], [0.497, 5.556, 5.649], [6.446, 6.374, 5.351], [7.276, 2.273, 8.511], [5.049, 8.609, 7.563], [5.157, 4.239, 6.02], [8.248, 6.931, 9.814], [1.336, 6.976, 1.671], [4.419, 1.996, 4.772], [2.222, 8.251, 7.342], [6.884, 1.237, 11.091], [6.779, 9.527, 1.439], [3.01, 11.047, 0.673], [6.933, 6.827, 1.626], [4.701, 5.705, 10.883], [2.493, 3.77, 4.751], [2.586, 7.127, 4.991], [1.424, 2.698, 9.415], [0.609, 9.027, 0.071], [4.585, 2.043, 7.729], [5.974, 8.276, 10.106], [1.646, 2.969, 1.892], [10.753, 5.059, 2.817], [8.535, 0.066, 4.728], [7.515, 2.579, 5.698]], "Ta": [[5.838, 1.479, 9.391], [6.644, 9.387, 8.438], [4.287, 7.558, 10.365], [11.084, 3.945, 9.673], [3.71, 2.939, 6.314], [10.039, 5.89, 4.461]], "Zr": [[6.798, 4.367, 4.784], [2.047, 10.506, 4.472], [7.963, 8.272, 0.249], [3.365, 9.842, 7.794], [9.109, 1.994, 4.263], [6.431, 2.375, 1.743], [6.902, 7.563, 3.744], [0.744, 7.698, 5.977], [10.819, 8.464, 1.99], [8.975, 6.662, 7.991], [5.274, 5.565, 1.685], [2.91, 7.266, 3.004], [3.381, 2.946, 3.087], [0.636, 3.493, 5.601], [8.155, 10.367, 2.775]]}}, "structure_relaxed_by_dft": {"cubic_cell_side_angstrom": 11.088, "positions_angstrom": {"Hf": [[0.525, 1.172, 2.262], [0.527, 1.458, 7.989], [8.779, 3.033, 7.344], [1.135, 4.876, 1.448], [1.646, 10.603, 10.56]], "La": [[3.432, 4.147, 9.481], [1.03, 7.373, 9.545], [8.684, 5.051, 1.371], [4.229, 6.466, 6.46], [4.691, 10.42, 1.923], [9.469, 10.068, 6.7], [9.205, 0.514, 10.589], [6.038, 0.349, 5.369]], "O": [[3.975, 7.752, 1.094], [9.55, 7.178, 5.783], [4.536, 1.867, 1.834], [6.333, 9.421, 4.187], [9.748, 2.534, 9.276], [8.212, 4.914, 7.306], [4.807, 2.598, 10.348], [3.543, 10.534, 5.911], [9.292, 9.739, 1.081], [3.433, 6.529, 8.91], [3.071, 9.256, 3.288], [2.057, 0.103, 8.613], [10.483, 5.632, 9.047], [1.845, 1.925, 6.463], [1.494, 5.098, 10.516], [8.757, 8.486, 3.294], [11.002, 3.568, 7.538], [10.503, 10.998, 8.656], [7.969, 9.737, 9.802], [6.614, 0.714, 2.976], [0.032, 2.197, 4.027], [3.011, 8.968, 9.848], [7.171, 10.852, 7.377], [0.552, 9.715, 5.632], [4.88, 6.855, 3.337], [10.533, 3.925, 0.394], [0.122, 7.468, 3.868], [6.612, 4.2, 0.865], [0.489, 10.294, 2.859], [9.448, 1.056, 2.338], [10.687, 7.946, 7.809], [2.344, 1.034, 3.397], [5.411, 4.042, 3.2], [2.907, 4.422, 7.234], [7.88, 3.204, 3.101], [9.625, 7.156, 0.968], [3.127, 5.068, 2.167], [0.322, 0.823, 0.28], [10.036, 1.527, 6.48], [5.134, 10.775, 9.037], [9.636, 3.991, 5.162], [8.211, 5.743, 3.723], [7.803, 8.317, 7.418], [0.487, 5.551, 5.659], [6.439, 6.369, 5.35], [7.271, 2.318, 8.512], [5.04, 8.569, 7.581], [5.152, 4.222, 6.008], [8.201, 6.912, 9.79], [1.329, 6.957, 1.644], [4.414, 1.986, 4.755], [2.206, 8.242, 7.35], [6.877, 1.218, 11.071], [6.76, 9.486, 1.474], [2.962, 11.053, 0.717], [6.911, 6.81, 1.637], [4.726, 5.677, 10.829], [2.494, 3.761, 4.737], [2.563, 7.125, 4.991], [1.439, 2.698, 9.381], [0.592, 9.015, 0.068], [4.589, 2.034, 7.722], [5.964, 8.279, 10.109], [1.645, 2.956, 1.863], [10.746, 5.047, 2.822], [8.539, 0.057, 4.726], [7.513, 2.566, 5.69]], "Ta": [[5.831, 1.488, 9.353], [6.624, 9.372, 8.448], [4.282, 7.525, 10.335], [11.068, 3.943, 9.639], [3.698, 2.922, 6.293], [10.022, 5.896, 4.451]], "Zr": [[6.794, 4.358, 4.786], [2.048, 10.488, 4.466], [7.944, 8.25, 0.26], [3.361, 9.825, 7.789], [9.106, 1.994, 4.248], [6.42, 2.373, 1.726], [6.878, 7.561, 3.745], [0.739, 7.687, 5.978], [10.805, 8.455, 1.984], [8.95, 6.663, 7.973], [5.247, 5.567, 1.675], [2.893, 7.253, 3.002], [3.378, 2.941, 3.068], [0.636, 3.491, 5.589], [8.153, 10.354, 2.779]]}}, "run_times": ["melt and quench on the learned potential PET-MAD-S 1.6 (with VASP's single points, to correct its pressure), 6 runs (101 to 104 atoms): 6,495 to 7,102 s each on 4 vCPUs (AMD EPYC).", "r²SCAN+rVV10 relaxation in VASP, 6 runs (101 to 104 atoms): 397 to 2,379 s each on 16 vCPUs (AMD EPYC, Intel Xeon).", "r²SCAN response to a field in VASP, 4 runs (101 atoms): 1,597 to 4,111 s each on 16 vCPUs (AMD EPYC, Intel Xeon).", "r²SCAN+rVV10 force constants in VASP, 4 runs (101 atoms): 1,123 to 2,086 s each on 16 vCPUs (AMD EPYC).", "r²SCAN+rVV10 elastic constants in VASP, 6 runs (101 to 104 atoms): 1,604 to 3,780 s each on 16 vCPUs (AMD EPYC, Intel Xeon).", "HSE06 levels in VASP, 4 runs (101 atoms): 355 to 494 s each on 16 vCPUs (AMD EPYC, Intel Xeon).", "r²SCAN optical spectrum in VASP, 4 runs (101 atoms): 712 to 1,283 s each on 16 vCPUs (AMD EPYC, Intel Xeon)."]}